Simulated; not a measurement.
{"title": "A matched pair for the selective deposition of Al₂O₃: AlMe₂(OiPr), with SiMe₂(NMe₂)₂ as the inhibitor, on Cu(111) and on SiO₂", "precursor": "AlMe₂(OiPr) [isopropoxodimethylaluminium]", "inhibitor": "SiMe₂(NMe₂)₂ [bis(dimethylamino)dimethylsilane]", "co-reactant": "H₂O [water]", "series": ["Selective deposition: each precursor, after SiMe₂(NMe₂)₂ [bis(dimethylamino)dimethylsilane], on two surfaces. The first is bare Cu(111), and the second is amorphous SiO₂ with 4.1 OH per nm²", "Selective deposition: AlMe₂(OiPr) [isopropoxodimethylaluminium], after each inhibitor, on two surfaces. The first is bare Cu(111), and the second is amorphous SiO₂ with 4.1 OH per nm²"], "method": "Plane-wave PAW DFT, on periodic slabs. Learned potentials quenched any glass and proposed the poses and paths, and r²SCAN+rVV10 refined the lowest, so it gives the structures, bond lengths and charges. The other functionals' energies are single points on those structures, with hybrids only where the slab has a gap. A lower pose or path may exist, and only a few sorts of first reaction were searched. On a layer those were up to three sorts at what is left of the surface, and one attack on the inhibitor.", "known_errors": "Such calculations failed our test of whether they predict a measured selectivity. A kinetic rule, which we fixed beforehand, turned their energies into a call of growth on one surface, on the other, or with no selectivity. It was right for 22 of 50 published cases (44%), where always saying “no selectivity” is right for 25. Of the 25 selective cases it got 6 and had 3 backwards, and it called 9 of the other 25 selective. Where all the functionals agreed it was right for 19 of 38. On 24 further cases it got 11, as does that same guess. This tests the slabs, the energies and that rule together, and says nothing of any one energy's accuracy. The simpler comparisons of rates that are given here weren't tested themselves, and neither they nor the methods' agreement should be read as a forecast of whether or where a film grows. Each surface is one small, ideal patch, which is taken to stay as it is. A rate is that of the most reactive site that was found, however scarce, so a face with few such sites can seem as reactive as one with many. Steps, grain boundaries, dirt, later reactions, the precursor's decomposition in the gas and the growth of nuclei are left out, so a ratio of first steps' rates isn't a film's selectivity. This method's transition states missed our check against measurements: r²SCAN+rVV10 put 18 of 19, mostly of small molecules on silicon and metals, lower against the gas than experiments do, and was off by 0.38 eV on average (76% of their mean size, or 3.7 decades in a rate at 250 °C), and rev-vdW-DF2 by 0.30 eV (59%). A second check judged r²SCAN+rVV10's mean errors by pass marks that we fixed beforehand. Its measurements are mostly of small molecules, and its desorptions mostly of weakly bound ones, near 200 K. The 55 free-energy barriers to desorption from metals were 22% off, mostly too high, which passes, but is no better than guessing one value for all (rev-vdW-DF2 was 30% off, mostly too low, and misses). Without Au and Ag r²SCAN+rVV10's error is 32%, which would miss. The 31 on bare oxides and graphite were 18% off, which passes (rev-vdW-DF2 was 29% off, and misses). The 20 prefactors of desorption were 1.5 decades off, mostly too high, which only just passes, but is no better than guessing one value for all. The 16 free-energy barriers to a first reaction on metals were 26% off, mostly too low, which misses (rev-vdW-DF2 was 26% off, mostly too low, and misses). The 14 free-energy barriers to a layer's decomposition on metals were 51% off, mostly too high, which misses, and is no better than guessing one value for all (rev-vdW-DF2 was 50% off, and misses). The worst was four times too high, in a perfect layer that left its fragments no free site, and 3 more layers gave no value. The 10 chances that a precursor reacts at a collision were 4.2 decades off, too high in 8, which misses, and is no better than guessing one value for all (rev-vdW-DF2 was 4.0 decades off, too high in 8, and misses). About half of those references are our estimates from the dose that saturates a face, whereas the calculation is for its best site. The 12 chances that H₂ or CH₄ reacts at a collision with a metal were 1.6 decades off, too high in 12, which passes (rev-vdW-DF2 was 1.0 decades off, too high in 10, and passes). The 43 full layers' densities were 27% off, which misses. On metals the outcome was right for 42 of 43 molecules that react on heating, and 18 of 27 that leave whole, which misses. Another 5 of its slowest cases hadn't ended. No rate was checked for a precursor of Mo, Ru or Hf, on a native oxide, or for any precursor on a layer. The SiO₂ slab isn't in its lowest form. The values here count from the slab as it was prepared, unless they say otherwise.", "definitions": "Energies are electronic ones, in eV, with no zero-point term. A binding energy, a top and a reaction energy count from the surface and the molecule apart, and are negative where they lie lower. A reaction's top is its highest saddle, or what stands in for one, and its products may lie higher still. Its barrier is that top above the whole molecule's bound state, as it's given. No barrier was searched between that state and the gas or a path's start, so the desorption barrier is taken as the binding's size. A reaction's values are those of the site where its path was followed, and its product may lie lower at another. A table of the fastest reaction's rates takes each method's own fastest at each temperature. But on a layer each reaction's way in from the gas was followed too, and gives the top where it's the harder step. A layer's loss counts from the intact layer, with any co-reactant apart. It's that of one of the better-held molecules, so a weaker one may go sooner, and the last ones later. A method that has no value for it is given r²SCAN+rVV10's in the fates. Those and the uptakes are a freshly dosed layer's, before any co-reactant. A star marks what is bound to the surface, and ·H a molecule or ligand that has taken up a hydrogen.", "rates": {"about": "Rates are by transition-state theory, from each named method's energies on r²SCAN+rVV10's structures, with a value for each temperature. The spread is the range of the methods' logarithms. rev-vdW-DF2 and optB88-vdW are close kin, so their agreement shows little. Gases are ideal, with their translation, rigid rotation, symmetry number and spin. Calculated vibrations are r²SCAN+rVV10's harmonic ones, of the whole molecule and of the surface's light atoms that it engages. A small imaginary one counts as real, and any under 50 cm⁻¹ is raised to that. Estimated vibrations come from a rule of ours, which turns a gas's rigid motions into soft vibrations and is fitted to calculated ones, so their prefactors are only typical ones. On 919 calculated states, most of them outside that fit, it misses the free energy's thermal part by 12% on average (about 13-fold in a rate at 280 °C), and by far more with bulky ligands, so it's shifted to match a like calculated state where there is one. For a bulky precursor that is bonded or reacting on an insulator's layer, that shift instead comes from fits of ours to how tightly its structure is held, made on about 4,000 calculated states. With each face left out in turn, they miss those states' thermal part by 5% on average (about threefold in a rate at 250 °C). They're less sure in the most crowded states, and at a top that is no saddle. Every site is taken to cover 0.2 nm², to match the calculated one, to ignore its neighbours and to trap each molecule that strikes it while it's empty. Desorption follows from that by detailed balance. “At once” marks a constant over kT/h, about 10¹³ s⁻¹, where this theory fails and no spread is given. A reaction's rate is how fast an unreacted site is converted for good, if that were its only reaction. A product can fall back until its by-product leaves, or until a further step uses it up, which is assumed to take a second. Only the time that a site spends unreacted is counted, so a rate can exceed that step's. A reaction with no barrier, whose product lies below the bound molecule, is taken straight from the gas, with no wait as that molecule, so its rate is an upper limit. A layer's group that leaves as a molecule counts as lost only once it's in the gas. An H atom that splits off an arriving molecule on a metal is assumed not to return. The rate includes the wait for a molecule, so it can't exceed the collisions, and methods that all reach that limit may still differ on the barrier. Tunnelling, other conformers and a weakly bound molecule's free gliding are left out, so the spread isn't the whole error. These are single steps on an ideal face, and not rates of growth.", "celsius": [150, 250, 350], "pressures_Pa": {"precursor": 10, "inhibitor": 100, "co-reactant": 100}}, "surfaces": {"Cu(111)": {"is": "bare Cu(111)", "work_function_eV": {"r²SCAN+rVV10": 4.93}}, "SiO₂": {"is": "amorphous SiO₂ with 4.1 OH per nm²", "note": "This is one patch of 1.5 nm² of one glass, whose sites differ from each other and from other patches'. It has strained small rings, and hollows about 5 Å deep.", "its_form_here": "These are the values of another form of the surface, 0.02 eV below the prepared one in r²SCAN+rVV10, to which it relaxed once a molecule was taken off.", "slab's_band_edges_from_the_vacuum_eV": {"r²SCAN+rVV10": {"highest_filled": -7.92, "lowest_empty": -1.73}, "HSE06-D3(BJ)": {"highest_filled": -8.86, "lowest_empty": -1.55}}}}, "precursor_on_the_clean_surfaces": {"Cu(111)": {"cell": "0.88 nm², 64 atoms before the gas, 4×4 k-points and 540 eV", "whole_molecule": {"held_by": "1 bond between its O and the face's Cu and 3 bonds between its Al and the face's Cu", "shortest_distances_Å": {"its O to the face's Cu": 2.02, "its Al to the face's Cu": 2.65}, "its_most_stretched_bond": "Al–O, by 6%", "bader_charge_of_the_bound_molecule_e": 0.03, "binding_energy_eV": {"r²SCAN+rVV10": -1.56, "rev-vdW-DF2": -1.14, "optB88-vdW": -1.29, "spread": "0.42 eV (27%)"}, "vibrations": "calculated", "desorption": {"log10_prefactor_per_second_at_250_C": 18.3, "log10_rate_constant_per_second": {"r²SCAN+rVV10": [0.4, 3.8, 6.1], "rev-vdW-DF2": [5.3, 7.8, 9.5], "optB88-vdW": [3.6, 6.4, 8.3], "spread": [4.9, 4.0, 3.4]}}}, "fastest_reaction_by_r²SCAN+rVV10_at_250_C": {"equation": "AlMe₂(OiPr) → C₅H₁₂AlO* + H*, by C–H scission", "doubts": ["Some of these results are doubtful; see the notes after them."], "sort": "scission of one of its C–H bonds", "lengths_at_its_top_Å": {"C–H, parting": 1.71}, "bader_charge_of_the_gas's_atoms_at_its_end_e": 0.25, "reaction_energy_eV": {"r²SCAN+rVV10": -0.97, "rev-vdW-DF2": -0.57, "optB88-vdW": -0.64, "spread": "0.40 eV (41%)"}, "vibrations": "calculated", "log10_prefactor_per_second_at_250_C": 12.8, "notes_on_the_results": {"doubts": ["By r²SCAN+rVV10 at 250 °C its H could return within a second, so its rate holds only if that H is carried off."]}}, "other_reactions": [{"equation": "AlMe₂(OiPr) → AlMe(OiPr)* + Me*", "r²SCAN+rVV10": {"reaction_energy_eV": -1.48}, "notes_on_the_results": {"doubts": ["At 250 °C its product mostly falls back."]}}, {"equation": "AlMe₂(OiPr) → AlMe₂* + OiPr*", "r²SCAN+rVV10": {"reaction_energy_eV": -0.96}, "notes_on_the_results": {"doubts": ["At 250 °C its product mostly falls back."]}}]}, "SiO₂": {"cell": "1.45 nm², 101 atoms before the gas, 1×1 k-points and 540 eV", "whole_molecule": {"held_by": "1 bond between its Al and the face's O and 1 hydrogen bond between its O and the face's H", "shortest_distances_Å": {"its Al to the face's O": 1.99, "its O to the face's H": 1.37}, "its_most_stretched_bond": "Al–O, by 5%", "bader_charge_of_the_bound_molecule_e": 0.12, "binding_energy_eV": {"r²SCAN+rVV10": -1.82, "rev-vdW-DF2": -1.62, "optB88-vdW": -1.93, "HSE06-D3(BJ)": -1.81, "ωB97M-V": -1.75, "spread": "0.31 eV (17%)"}, "vibrations": "calculated", "desorption": {"log10_prefactor_per_second_at_250_C": 20.6, "log10_rate_constant_per_second": {"r²SCAN+rVV10": [-0.5, 3.6, 6.3], "rev-vdW-DF2": [2.0, 5.5, 7.9], "optB88-vdW": [-1.8, 2.5, 5.4], "HSE06-D3(BJ)": [-0.4, 3.6, 6.3], "ωB97M-V": [0.4, 4.2, 6.9], "spread": [3.8, 3.0, 2.5]}}}, "fastest_reaction_by_r²SCAN+rVV10_at_250_C": {"equation": "O–H* + AlMe₂(OiPr) → O–AlMe₂* + iPrOH", "doubts": ["Some of these results are doubtful; see the notes after them."], "sort": "exchange of its OiPr with the face's O–H", "reaction_energy_with_the_by_product_in_the_gas_eV": {"r²SCAN+rVV10": -1.16, "rev-vdW-DF2": -0.99, "optB88-vdW": -1.08, "HSE06-D3(BJ)": -1.17, "ωB97M-V": -1.14, "spread": "0.18 eV (16%)"}, "desorption_barrier_of_the_by_product_eV": {"r²SCAN+rVV10": 0.92, "rev-vdW-DF2": 0.85, "optB88-vdW": 0.93, "HSE06-D3(BJ)": 0.87, "ωB97M-V": 0.87, "spread": "0.08 eV (9%)"}, "vibrations": "calculated", "notes_on_the_results": {"doubts": ["No barrier was found on the path to its product, so its rate is an upper limit."]}}, "other_reactions": [{"equation": "O–H* + AlMe₂(OiPr) → O–AlMe(OiPr)* + CH₄", "r²SCAN+rVV10": {"reaction_energy_with_the_by_product_in_the_gas_eV": -3.22}}, {"equation": "AlMe₂(OiPr) → AlC₄H₁₀O* + CH₃*", "r²SCAN+rVV10": {"reaction_energy_eV": -2.13}}]}}, "inhibitor_on_the_clean_surfaces": {"Cu(111)": {"cell": "0.88 nm², 64 atoms before the gas, 4×4 k-points and 510 eV", "whole_molecule": {"held_by": "no bond or hydrogen bond, going by distances", "shortest_distances_Å": {"its N to the face's Cu": 2.35}, "its_most_stretched_bond": "Si–N, by 3%", "bader_charge_of_the_bound_molecule_e": 0.01, "binding_energy_eV": {"r²SCAN+rVV10": -1.16, "rev-vdW-DF2": -0.77, "optB88-vdW": -0.94, "spread": "0.39 eV (34%)"}, "vibrations": "calculated", "desorption": {"log10_prefactor_per_second_at_250_C": 19.7, "log10_rate_constant_per_second": {"r²SCAN+rVV10": [6.9, 9.4, 11.0], "rev-vdW-DF2": [11.5, "at once", "at once"], "optB88-vdW": [9.5, 11.5, 12.8], "spread": [4.6, null, null]}}}, "fastest_reaction_by_r²SCAN+rVV10_at_250_C": {"equation": "SiMe₂(NMe₂)₂ → C₆H₁₇N₂Si* + H*, by C–H scission", "doubts": ["Some of these results are doubtful; see the notes after them."], "sort": "scission of one of its C–H bonds", "lengths_at_its_top_Å": {"C–H, parting": 1.96}, "bader_charge_of_the_gas's_atoms_at_its_end_e": -0.38, "reaction_energy_eV": {"r²SCAN+rVV10": -0.47, "rev-vdW-DF2": -0.07, "optB88-vdW": -0.18, "spread": "0.40 eV (85%)"}, "vibrations": "calculated", "log10_prefactor_per_second_at_250_C": 14.9, "notes_on_the_results": {"doubts": ["By r²SCAN+rVV10 at 250 °C its H could return within a second, so its rate holds only if that H is carried off.", "Its reaction energy is that of a lower form of the product, to which no way was calculated."]}}, "other_reactions": [{"equation": "SiMe₂(NMe₂)₂ → SiMe₂(NMe₂)* + NMe₂*", "doubts": ["Some of these results are doubtful; see the notes after them."], "r²SCAN+rVV10": {"reaction_energy_eV": -0.65}, "notes_on_the_results": {"doubts": ["At 250 °C its product mostly falls back.", "Another proposed path, which might be lower, came to nothing in DFT.", "On its path the molecule comes near its periodic image, so the values include that contact.", "Its reaction energy is that of a lower form of the product, to which no way was calculated."]}}]}, "SiO₂": {"cell": "1.45 nm², 101 atoms before the gas, 1×1 k-points and 540 eV", "whole_molecule": {"held_by": "2 hydrogen bonds between its N and the face's H", "shortest_distances_Å": {"its N to the face's H": 1.6}, "bader_charge_of_the_bound_molecule_e": 0.17, "binding_energy_eV": {"r²SCAN+rVV10": -1.3, "rev-vdW-DF2": -1.23, "optB88-vdW": -1.45, "HSE06-D3(BJ)": -1.28, "ωB97M-V": -1.21, "spread": "0.24 eV (18%)"}, "vibrations": "calculated", "desorption": {"log10_prefactor_per_second_at_250_C": 20.2, "log10_rate_constant_per_second": {"r²SCAN+rVV10": [5.7, 8.5, 10.3], "rev-vdW-DF2": [6.5, 9.1, 10.9], "optB88-vdW": [3.9, 7.0, 9.1], "HSE06-D3(BJ)": [5.9, 8.6, 10.4], "ωB97M-V": [6.7, 9.3, 11.0], "spread": [2.8, 2.3, 1.9]}}}, "fastest_reaction_by_r²SCAN+rVV10_at_250_C": {"equation": "O–H* + SiMe₂(NMe₂)₂ → O–SiMe₂(NMe₂)* + HNMe₂", "sort": "exchange of its NMe₂ with the face's O–H", "lengths_at_its_top_Å": {"O–H, parting": 1.95, "H–N, forming": 1.02, "Si–O, forming": 2.2}, "desorption_barrier_of_the_by_product_eV": {"r²SCAN+rVV10": 0.41, "rev-vdW-DF2": 0.37, "optB88-vdW": 0.54, "HSE06-D3(BJ)": 0.41, "ωB97M-V": 0.45, "spread": "0.17 eV (41%)"}, "vibrations": "calculated", "log10_prefactor_per_second_at_250_C": 11.3}}}, "inhibitor_layers": {"Cu(111)": {"form": "a layer of SiC₆H₁₇N₂ from SiMe₂(NMe₂)₂, held by C–Cu bonds (SiMe₂(NMe₂)₂ → SiC₆H₁₇N₂* + ½ H₂)", "molecules_in_the_cell": 3, "molecules_per_nm2": 2.0, "height_Å": 6.1, "bonds_to_the_face": {"C–Cu": {"for_each_molecule": 1.7, "mean_Å": 2.16}, "N–Cu": {"for_each_molecule": 0.7, "mean_Å": 2.19}}, "share_of_the_face_hidden_from_above": 0.95, "widest_opening_from_above_Å": 1.1, "widest_opening_with_one_missing_Å": 5.5, "energy_of_adding_the_first_eV": {"r²SCAN+rVV10": -0.42, "rev-vdW-DF2": 0.03, "optB88-vdW": -0.05, "spread": "0.45 eV (107%)"}, "notes_on_the_results": {"doubts": ["By r²SCAN+rVV10 this form wouldn't be taken up in 100 s at 100 Pa and then stay for a second, between 100 and 300 °C, so the layer may not form.", "At 200 °C, with the inhibitor at 100 Pa and what it gives off at 0.1 Pa, this layer's free energy is about 1.4 eV a cell above that of the clean face, by r²SCAN+rVV10 and a lone molecule's thermal terms. So it would fill only with more of the inhibitor, or less of that gas."]}}, "SiO₂": {"form": "a layer of SiC₄H₁₂N from SiMe₂(NMe₂)₂, held by Si–O bonds, in place of some of the face's H (SiMe₂(NMe₂)₂ + H* → SiC₄H₁₂N* + C₂H₇N)", "molecules_in_the_cell": 3, "molecules_per_nm2": 2.1, "height_Å": 3.8, "bonds_to_the_face": {"Si–O": {"for_each_molecule": 1.0, "mean_Å": 1.68}}, "share_of_the_face_hidden_from_above": 0.74, "widest_opening_from_above_Å": 4.0, "widest_opening_with_one_missing_Å": 6.1, "face's_protons_left_in_the_cell": {"O–H": 3}, "energy_of_adding_the_first_eV": {"r²SCAN+rVV10": -1.47, "rev-vdW-DF2": -1.4, "optB88-vdW": -1.56, "HSE06-D3(BJ)": -1.49, "ωB97M-V": -1.41, "spread": "0.16 eV (11%)"}, "loss_by_heat": {"equation": "C₄H₁₂NOSi* + H* → C₄H₁₃NOSi", "doubts": ["Some of these results are doubtful; see the notes after them."], "reaction_energy_with_the_by_product_in_the_gas_eV": {"r²SCAN+rVV10": 2.52, "rev-vdW-DF2": 2.26, "optB88-vdW": 2.59, "HSE06-D3(BJ)": 2.54, "ωB97M-V": 2.56, "spread": "0.33 eV (13%)"}, "vibrations": "calculated", "log10_rate_per_molecule_per_second": {"r²SCAN+rVV10": [-11.2, -6.6, -3.4], "rev-vdW-DF2": [-9.2, -4.9, -2.0], "optB88-vdW": [-10.5, -5.7, -2.6], "HSE06-D3(BJ)": [-10.9, -6.3, -3.2], "ωB97M-V": [-10.9, -6.3, -3.2], "spread": [2.0, 1.7, 1.4]}, "notes_on_the_results": {"doubts": ["Another proposed path, which might be lower, came to nothing in DFT.", "A path with a saddle 0.22 eV lower was passed over, for its poorer product or its other stages.", "The layer is crowded, in that its weakest molecule gains 0.5 eV less than a lone one in r²SCAN+rVV10. Any one molecule's loss can relieve that, so a fast loss may only thin the layer."]}}, "loss_by_H₂O": {"equation": "C₄H₁₂NSi* + H₂O → C₄H₁₃NOSi + H*", "doubts": ["Some of these results are doubtful; see the notes after them."], "reaction_energy_with_the_by_product_in_the_gas_eV": {"r²SCAN+rVV10": 0.35, "rev-vdW-DF2": 0.25, "optB88-vdW": 0.52, "HSE06-D3(BJ)": 0.47, "ωB97M-V": 0.52, "spread": "0.27 eV (77%)"}, "vibrations": "calculated", "log10_rate_per_molecule_per_second": {"r²SCAN+rVV10": [-10.5, -8.3, -6.8], "rev-vdW-DF2": [-10.3, -8.2, -6.7], "optB88-vdW": [-10.3, -8.2, -6.7], "HSE06-D3(BJ)": [-11.8, -9.4, -7.7], "ωB97M-V": [-11.7, -9.3, -7.7], "spread": [1.5, 1.2, 1.0]}, "notes_on_the_results": {"doubts": ["The layer is crowded, in that its weakest molecule gains 0.5 eV less than a lone one in r²SCAN+rVV10. Any one molecule's loss can relieve that, so a fast loss may only thin the layer."]}}}}, "precursor_on_a_full_layer": {"Cu(111)": "It wasn't calculated, since this layer isn't shown to stay at any of these temperatures, by any of the methods.", "SiO₂": {"cell": "1.45 nm², with 152 atoms in the slab and its layer, 1×1 k-points and a cutoff of 540 eV", "not_searched": ["The clean face's reaction AlMe₂(OiPr) → AlC₄H₁₀O* + CH₃* wasn't searched here."], "whole_molecule": {"held_by": "bonding of its Al to an inhibitor's N", "shortest_distances_Å": {"its Al to an inhibitor's N": 2.04}, "height_of_its_Al_above_the_undisturbed_layer's_highest_heavy_atom_Å": 1.7, "bader_charge_of_the_bound_molecule_e": 0.0, "binding_energy_eV": {"r²SCAN+rVV10": -1.44, "rev-vdW-DF2": -1.24, "optB88-vdW": -1.46, "HSE06-D3(BJ)": -1.37, "ωB97M-V": -1.46, "spread": "0.22 eV (15%)"}, "vibrations": "estimated", "desorption": {"log10_prefactor_per_second_at_250_C": 19.3, "log10_rate_constant_per_second": {"r²SCAN+rVV10": [3.6, 6.6, 8.6], "rev-vdW-DF2": [5.9, 8.5, 10.2], "optB88-vdW": [3.3, 6.4, 8.5], "HSE06-D3(BJ)": [4.4, 7.3, 9.2], "ωB97M-V": [3.2, 6.3, 8.4], "spread": [2.7, 2.2, 1.8]}}}, "other_reactions": [{"equation": "O–H* + AlMe₂(OiPr) → O–AlMe(OiPr)* + CH₄", "r²SCAN+rVV10": {"reaction_energy_with_the_by_product_in_the_gas_eV": -1.77}}, {"equation": "O–[C₄H₁₂NSi]* + AlMe₂(OiPr) → O–AlMe(OiPr)* + [C₄H₁₂NSi]Me, where the inhibitor's group is in square brackets", "r²SCAN+rVV10": {"reaction_energy_with_the_by_product_in_the_gas_eV": -0.29}}]}}, "precursor_on_a_layer_with_one_molecule_missing": {"Cu(111)": "It wasn't calculated, since this layer isn't shown to stay at any of these temperatures, by any of the methods.", "SiO₂": {"cell": "1.45 nm², with 135 atoms in the slab and its layer, 1×1 k-points and a cutoff of 540 eV", "not_searched": ["The clean face's reaction AlMe₂(OiPr) → AlC₄H₁₀O* + CH₃* wasn't searched here."], "whole_molecule": {"held_by": "bonding of its Al to an inhibitor's N and hydrogen bonding of its O to the face's H", "shortest_distances_Å": {"its O to the face's H": 1.5, "its Al to an inhibitor's N": 2.03}, "height_of_its_Al_above_the_undisturbed_layer's_highest_heavy_atom_Å": 0.3, "bader_charge_of_the_bound_molecule_e": 0.05, "binding_energy_eV": {"r²SCAN+rVV10": -1.62, "rev-vdW-DF2": -1.41, "optB88-vdW": -1.69, "HSE06-D3(BJ)": -1.6, "ωB97M-V": -1.59, "spread": "0.28 eV (17%)"}, "vibrations": "estimated", "desorption": {"log10_prefactor_per_second_at_250_C": 19.8, "log10_rate_constant_per_second": {"r²SCAN+rVV10": [1.9, 5.3, 7.7], "rev-vdW-DF2": [4.4, 7.4, 9.4], "optB88-vdW": [1.1, 4.7, 7.1], "HSE06-D3(BJ)": [2.1, 5.5, 7.8], "ωB97M-V": [2.3, 5.6, 7.9], "spread": [3.3, 2.7, 2.3]}}}, "fastest_reaction_by_r²SCAN+rVV10_at_250_C": {"equation": "O–H* + AlMe₂(OiPr) → O–AlMe₂* + iPrOH", "sort": "exchange of its OiPr with the face's O–H", "lengths_at_its_top_Å": {"O–H, parting": 1.09, "H–O, forming": 1.42, "Al–O, forming": 1.98}, "reaction_energy_with_the_by_product_in_the_gas_eV": {"r²SCAN+rVV10": -0.27, "rev-vdW-DF2": -0.2, "optB88-vdW": -0.36, "HSE06-D3(BJ)": -0.39, "ωB97M-V": -0.38, "spread": "0.19 eV (70%)"}, "desorption_barrier_of_the_by_product_eV": {"r²SCAN+rVV10": 1.41, "rev-vdW-DF2": 1.3, "optB88-vdW": 1.51, "HSE06-D3(BJ)": 1.39, "ωB97M-V": 1.43, "spread": "0.21 eV (15%)"}, "vibrations": "calculated and estimated", "log10_prefactor_per_second_at_250_C": 13.7, "notes_on_the_results": {"doubts": ["The search met a form of the layer that lies 0.30 eV below the one that it was given, and its energies count from that."]}}, "other_reactions": [{"equation": "O–H* + AlMe₂(OiPr) → O–AlMe(OiPr)* + CH₄", "r²SCAN+rVV10": {"reaction_energy_with_the_by_product_in_the_gas_eV": -1.78}, "notes_on_the_results": {"doubts": ["The search met a form of the layer that lies 0.30 eV below the one that it was given, and its energies count from that."]}}, {"equation": "O–[C₄H₁₂NSi]* + AlMe₂(OiPr) → O–AlMe(OiPr)* + [C₄H₁₂NSi]Me, where the inhibitor's group is in square brackets", "r²SCAN+rVV10": {"reaction_energy_with_the_by_product_in_the_gas_eV": -0.76}, "notes_on_the_results": {"doubts": ["The search met a form of the layer that lies 0.30 eV below the one that it was given, and its energies count from that."]}}], "notes_on_the_results": {"doubts": ["The search met a form of the layer that lies 0.30 eV below the one that it was given, and its energies count from that."]}}}, "comparison": {"about": "These are calculated steps on ideal slabs, and no forecast of whether or where a film grows, even where the methods agree. A rule that we built on such steps called 22 of 50 published cases of selective deposition rightly (44%), where always saying “no selectivity” gets 25. What follows comes from the same states as the rates above. The precursor's uptake is how often an empty site gains it for at least a second. Where the bound molecule stays that long, every collision is assumed to count, less any that a calculated saddle before that state turns back. Otherwise it's the collisions times the chance of its likeliest reaction that leaves its central atom there. It has a range where a product can fall back or carry that atom off, or where the whole molecule, if it ignored its neighbours, would fill most sites but leaves within a second, as the further step that uses that state up takes a second or no time. Where r²SCAN+rVV10 has a by-product leave within that second, its calculated exit is the further step, and gives no range. By our own criterion the inhibitor stays where a lone molecule takes the layer's form within 100 s at 100 Pa, and then can't return to the gas within a second. A form that loses an H to a metal, or an acidic one to a bare metallic nitride's N or a metal's adsorbed O (whose hop to the metal is assumed), stays instead unless it's over 0.2 eV uphill in free energy, with that H adsorbed or gone as H₂ at 0.1 Pa, and always where we lack the H's energy. The layer is then taken to be complete, unless heat removes one of its molecules, or takes one over the top of a scission on a metal (other than a β hydrogen's), within a second, which may only thin it, and the precursor then has no rate. Nor has it where a form that wouldn't last crosses such a top, or loses one of two fragments other than H, sooner than it returns to the gas. Otherwise, where no form stays the surface is taken to be clean, though a few molecules may still break there, and where only another form does, whose layer wasn't calculated, the precursor has no rate. A layer is full by our own cut-off on what a further molecule gains, and a missing molecule's site is as it was before the inhibitor came. Further bonds, cross-links and reactions of a molecule's leftover ligands are left out, and only a few sorts of loss were searched. A form that has given off a by-product is assumed not to return, though on a hydroxylated oxide it might, by taking a neighbouring OH's proton.", "the_inhibitor's_fate": {"Cu(111)": {"r²SCAN+rVV10": ["has no known fate (its layer's energies and a lone molecule's disagree)", "doesn't stay", "doesn't stay"], "rev-vdW-DF2": ["doesn't stay", "doesn't stay", "doesn't stay"], "optB88-vdW": ["doesn't stay", "doesn't stay", "doesn't stay"]}, "SiO₂": {"r²SCAN+rVV10": ["stays", "stays", "stays"], "rev-vdW-DF2": ["stays", "stays", "stays"], "optB88-vdW": ["stays", "stays", "stays"], "HSE06-D3(BJ)": ["stays", "stays", "stays"], "ωB97M-V": ["stays", "stays", "stays"]}}, "log10_of_the_precursor's_uptake_on_Cu(111)_over_that_on_SiO₂": {"without the inhibitor": {"r²SCAN+rVV10": [0.0, 0.0, 0.0], "rev-vdW-DF2": [-0.4, "-1.3 to -0.1", "-1.9 to -0.4"], "optB88-vdW": [-0.1, -0.6, "-1.3 to -0.2"], "spread": [0.4, 1.3, 1.9]}}, "at_250_C": {"the inhibitor": "By r²SCAN+rVV10, on Cu(111) the inhibitor doesn't stay, and on SiO₂ it stays. On SiO₂ one more molecule would still lower the free energy, by up to 0.5 eV, so a real layer may be denser, and may block better. On SiO₂ each of its molecules keeps a reactive group on its Si, whose further reactions are left out.", "without the inhibitor": "By r²SCAN+rVV10, on Cu(111) the precursor is taken up by reacting (AlMe₂(OiPr) → C₅H₁₂AlO* + H*, by C–H scission), at about 10^4 s⁻¹. On Cu(111) that holds only if the H that it loses doesn't return. On SiO₂ the precursor is taken up by reacting (O–H* + AlMe₂(OiPr) → O–AlMe₂* + iPrOH), at about 10^4 s⁻¹. On SiO₂ DFT didn't search for a barrier on the way to that path's start, so the rate may be too high. Its calculated uptake is within tenfold on the two by r²SCAN+rVV10 and optB88-vdW, but left undecided between the two by rev-vdW-DF2. It's over 1 s⁻¹ on both by all 3 methods."}}, "run_times": {"about": "Measured hours of all the calculations that this pair draws on, most of which other records share. A card is a GPU.", "programs": ["dft", "dft", "PET-MAD-S 1.6.0", "simple-dftd3 1.7"], "r²SCAN+rVV10": {"core_hours": 1081.18}, "rev-vdW-DF2": {"core_hours": 97.66}, "optB88-vdW": {"core_hours": 102.73}, "HSE06-D3(BJ)": {"core_hours": 52.05, "card_hours": 0.09}, "ωB97M-V": {"core_hours": 154.14, "card_hours": 0.17}, "searches, and other runs": {"core_hours": 585.36, "card_hours": 0.21}}}